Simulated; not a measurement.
{"formula": "VPd9Sn2", "space_group": "P4/mmm", "property": "relaxed structure and formation energy", "method": {"name": "r²SCAN", "program": "dft", "known_error": "On magnetic metals in our tests, it missed measured formation enthalpies by 0.08 eV per atom and volumes by 2% on average. Its competing phases and elements may have used any of our builds. Put on one zero, their energies agreed within 0.13 meV per atom in nine of ten, but about one magnetic run in fifty ended in another state."}, "notes": ["A learned potential took the relaxation's first steps, and DFT finished it. No distortion of lower symmetry was looked for, except any that an order of spins or orbitals brings, so the crystal may be unstable against one.", "The values with spin–orbit coupling rest on a further run, with no atom moved and the spins started along c. All the others leave it out.", "The hull is built from a list of measured and predicted phases of these elements, in the same method. Most of those were relaxed by a learned potential and then loosely by DFT, which in a few left the potential's cell as it was.", "In our tests the cohesive energies of 22 transition metals missed by 0.4 eV per atom on average, and a compound carries its elements' errors in proportion.", "The states at the Fermi level are averaged over about 0.1 eV.", "A label such as Pd1 counts that element's sites, in the structure's order.", "The formation energy is relative to bcc V, fcc Pd (ferromagnetic in r²SCAN, unlike the real metal; the moments lower that metal by about 10 meV per Pd atom) and grey Sn.", "Our list of phases has no other structure of this formula, so none was compared.", "r²SCAN puts grey tin, the reference for Sn, about 0.1 eV per atom too far below white tin, the metal (against the real difference in Mehl et al., arXiv:2010.07168). So a metal's formation energy can be about 0.1 eV too high for each Sn atom, as our fit to measured intermetallics also finds, with a wide scatter. That changes its energy above the hull only where elemental Sn is a competing phase.", "r²SCAN can give a metal moments that are too large, or that the real one lacks, and can choose the wrong order."], "values": {"formation_energy_eV_per_atom": -0.423, "energy_above_hull_meV_per_atom": 3, "cohesive_energy_eV_per_atom": 4.43, "band_gap_eV": 0.0, "states_at_fermi_level_per_eV_per_atom": 0.29, "unenhanced_sommerfeld_coefficient_mJ_per_K2_per_mol_of_atoms": 0.69, "density_g_per_cm3": 11.1, "volume_Å3_per_atom": 15.54, "magnetic_order": "antiferromagnetic", "kind_of_order_is_decided_in_this_method": true, "net_moment_μB_per_formula_unit": 0.0, "formation_energy_with_spin_orbit_eV_per_atom": -0.419, "band_gap_with_spin_orbit_eV": 0.0, "states_at_fermi_level_with_spin_orbit_per_eV_per_atom": 0.3, "dimensions_of_bonding": 3, "is_polar": false, "nearest_neighbours_Å": {"Pd–Pd": 2.73, "V–Pd": 2.73, "Pd–Sn": 2.8}, "neighbours": {"V": "12 Pd (8 at 2.73 and 4 at 2.80 Å) [cuboctahedron]", "Pd1": "8 Pd at 2.73 Å and 4 V at 2.80 Å [cuboctahedron]", "Pd2": "8 Pd (4 at 2.80 and 4 at 2.83 Å) and 4 Sn at 2.83 Å [cuboctahedron]", "Pd3": "4 Sn at 2.80 Å and 8 Pd (4 at 2.83 and 4 at 2.84 Å) [cuboctahedron]", "Pd4": "2 V at 2.73 Å, 8 Pd (2 at 2.73, 4 at 2.80 and 2 at 2.84 Å) and 2 Sn at 2.84 Å [cuboctahedron]", "Sn": "12 Pd (4 at 2.80, 4 at 2.83 and 4 at 2.84 Å) [cuboctahedron]"}, "shortest_distances_of_other_pairs_Å": {"V–Sn": 3.91, "V–V": 3.97, "Sn–Sn": 3.97}, "lowest_mixture_of_other_formulas": [{"formula": "Pd3Sn", "space_group": "Pm-3m", "share_of_atoms": 0.667, "formation_energy_eV_per_atom": -0.5, "structure_is_from": "the Materials Project"}, {"formula": "VPd3", "space_group": "I4/mmm", "share_of_atoms": 0.333, "formation_energy_eV_per_atom": -0.278, "structure_is_from": "the Materials Project"}], "energy_above_that_mixture_meV_per_atom": 3}, "structure": {"cell": {"a": 3.966, "c": 11.858}, "sites": [["V", "1a", 0, 0, 0], ["Pd", "1c", 0.5, 0.5, 0], ["Pd", "2e", 0, 0.5, 0.5], ["Pd", "2h", 0.5, 0.5, 0.3302], ["Pd", "4i", 0, 0.5, 0.1588], ["Sn", "2g", 0, 0, 0.3298]], "relaxed_in": "r²SCAN", "before_relaxation": {"source": "a calculated one from the Alexandria database", "space_group": "P4/mmm", "cell": {"a": 3.994, "c": 11.966}, "sites": [["V", "1a", 0, 0, 0], ["Pd", "1c", 0.5, 0.5, 0], ["Pd", "2e", 0, 0.5, 0.5], ["Pd", "2h", 0.5, 0.5, 0.329], ["Pd", "4i", 0, 0.5, 0.1567], ["Sn", "2g", 0, 0, 0.3301]]}}, "run_times": {"relaxation_and_ground_state": ["The learned potential PET-OMat, first guess at the structure, which DFT may not use (12 atoms): 11 s on 4 vCPUs (AMD EPYC).", "r²SCAN single point, 3 runs (12 atoms): from 14 s (50 k-points, spin-polarised) to 29 s (256 k-points, spin-polarised, light settings) on 4 vCPUs (AMD EPYC), summing to 59 s.", "r²SCAN single point, 8 runs (spin-polarised): from 14 s (24 atoms, 128 k-points, light settings) to 50 s (24 atoms, 294 k-points) on 16 vCPUs (AMD EPYC), summing to 3.1 min.", "r²SCAN relaxation (12 atoms, 196 k-points, spin-polarised, 5 steps): 18 s on 16 vCPUs (AMD EPYC).", "r²SCAN single point with band energies (24 atoms, 294 k-points, bands at 72 k-points, spin-polarised): 73 s on 16 vCPUs (AMD EPYC).", "r²SCAN single point with density of states (24 atoms, 75 k-points, 600-point k-mesh for the density of states, spin-polarised): 36 s on 16 vCPUs (AMD EPYC).", "r²SCAN+SOC single point with density of states (24 atoms, 75 k-points, 600-point k-mesh for the density of states): 2.3 min on 16 vCPUs (AMD EPYC).", "Together these used 2.1 vCPU-hours."]}}